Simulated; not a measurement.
{"formula": "Sr8In2Al", "space_group": "Immm", "property": "orbital make-up of the electronic states", "method": {"name": "r²SCAN, with Löwdin's projections of the states", "program": "our DFT code", "known_error": "In our tests on 61 crystals, our DFT code and VASP agreed within 0.05 eV on a centre and 1 point on a share nine times in ten, but another choice of orbitals often changes a share by 10 to 60% of itself, and typically moves a centre by 0.1 eV, or by 0.3 for an early metal's d and 0.7 for a metal's p."}, "notes": ["Our DFT code projects the states on free atoms' orbitals, made orthogonal by Löwdin's method, and our own script averages over energy, so counts and shares are approximate.", "A shell's centre is the mean energy of the middle 80% of its filled states, over all its element's atoms, and its marks are the means around their 10% and 90% points. Its count includes its share of the bonds, so a formally empty shell has one too.", "Energies are from the Fermi level, and states are counted down to −17 eV. A shell may have gaps between its marks, so its centre is a mean and needn't be a level. Weight in a distant band can pull a mark far out, and the centre too.", "Densities of states are of both spins, and are converged to about 5%, except beside narrow peaks and in dips. Those at the Fermi level are averaged over about 0.1 eV, so beside a steep edge they take in its tail.", "The rest of the states lies in shells that aren't named, such as most elements' outer s, or in no orbital, as between the atoms. Most metals' empty p shells aren't projected on, so their neighbours' counts and shares take in part of that weight.", "The empty d shell of Sr is projected on for the shares, and not for the counts.", "The d shell of Sr is wide enough to take in part of the neighbours' states, so its weight at the Fermi level can be too high.", "These states are calculated without spin–orbit coupling, which would split In 5p."], "caution": "The crystal's structure or ground state is in some doubt; see the notes after the results.", "values": {"filled_shells": {"In 5s": {"electrons_per_atom": 1.6, "centre_eV": -4.96, "lower_mark_eV": -5.4, "upper_mark_eV": -3.4}, "In 5p": {"electrons_per_atom": 3.9, "centre_eV": -0.9, "lower_mark_eV": -2.0, "upper_mark_eV": -0.3}, "Al 3p": {"electrons_per_atom": 3.7, "centre_eV": -1.03, "lower_mark_eV": -2.1, "upper_mark_eV": -0.4}}, "states_at_the_fermi_level_per_eV_per_atom": 0.53, "mean_states_per_eV_per_atom_in_ranges_from_the_fermi_level": {"−1.5 to 0 eV": 0.8, "−0.3 to 0 eV": 0.43, "0 to 0.3 eV": 0.59, "0 to 1.5 eV": 0.88}, "shares_at_the_fermi_level_percent": {"Sr 4d": 72, "In 5p": 8, "Al 3p": 5, "In 5s": 1, "the rest": 14}, "states_at_the_fermi_level_per_eV_per_atom_of_its_element": {"Sr 4d": 0.52, "In 5s": 0.015, "In 5p": 0.23, "Al 3p": 0.3}}, "structure": {"cell": {"a": 5.889, "b": 8.131, "c": 18.301}, "sites": [["Sr", "4g", 0, 0.2574, 0], ["Sr", "4i", 0, 0, 0.1909], ["Sr", "8l", 0, 0.2352, 0.3595], ["In", "4j", 0.5, 0, 0.3155], ["Al", "2b", 0, 0.5, 0.5]], "relaxed_in": "r²SCAN", "starting_structure": "a calculated one from the Alexandria database"}, "ground_state": {"method": "r²SCAN", "program": "our DFT code", "energy_above_hull_meV_per_atom": 78, "magnetic_order": "none"}, "notes_on_the_results": {"notes": ["Within 1.5 eV of the Fermi level the density of states, per eV and atom and averaged over about 0.1 eV, is highest (1.61) at −0.50 eV. It stays above half of that from −0.83 to −0.33 eV. Within 1.5 eV of the Fermi level it is lowest (0.31) at the lower end of that range.", "The remaining notes are on the crystal's structure and ground state.", "The crystal's relaxation moved far from the starting structure."]}, "run_times": {"this_property": ["Our DFT code, r²SCAN single point with density of states, 2 runs (11 atoms, 7×7×7 k-mesh, 12×12×12 k-mesh for the density of states): 61 to 81 s each on 16 vCPUs (AMD EPYC).", "Of these, the runs added for the analysis of the shells (methods run: r²SCAN) used 16 vCPU-minutes.", "Of these, the runs added for the analysis of the Fermi level (methods run: r²SCAN) used 22 vCPU-minutes.", "A calculation may also rest on runs that weren't added for it."]}}